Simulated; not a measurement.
{"formula": "Ag2Ga3Sn", "space_group": "Cmcm", "property": "Bader charges", "method": {"name": "r²SCAN, with Bader's analysis of the density", "program": "our DFT code", "known_error": "In our tests on over 100 crystals, our DFT code's and VASP's mean charges of an element differed by 0.01 e in the median, and by about 0.3 e at most, in perchlorates, where our DFT code's match a calculation with all the electrons."}, "notes": ["Sites are numbered by element in the order of the structure's list, and are given only where an element's atoms differ by 0.05 e or more.", "A Bader charge is not an oxidation state: in a salt it's usually smaller, and in an alloy it also counts how the atoms share the space.", "Our own script averages the atoms' charges, and gives any maximum of the density on a bond between two like atoms of a non-metal or metalloid to those atoms.", "Electrons between the atoms, as in an electride, count as an atom's unless the density has a maximum there.", "The values leave out spin–orbit coupling.", "The remaining notes are on the crystal's structure and ground state.", "r²SCAN puts grey tin, the reference for Sn, about 0.1 eV per atom too far below white tin, the metal (against the real difference in Mehl et al., arXiv:2010.07168). So a metal's formation energy can be about 0.1 eV too high for each Sn atom, as our fit to measured intermetallics also finds, with a wide scatter. That changes its energy above the hull only where elemental Sn is a competing phase."], "structure": {"cell": {"a": 9.282, "b": 8.902, "c": 5.595}, "sites": [["Ag", "8e", 0.2327, 0, 0], ["Ga", "4c", 0, 0.4772, 0.25], ["Ga", "8g", 0.1453, 0.7498, 0.25], ["Sn", "4c", 0, 0.1647, 0.25]], "relaxed_in": "r²SCAN", "starting_structure": "a calculated one from the Alexandria database"}, "values": {"mean_charges_e": {"Ag": -0.28, "Ga": 0.11, "Sn": 0.21}, "charges_of_unlike_sites_e": {"Ga1": 0.08, "Ga2": 0.13}, "mean_basin_volumes_Å3": {"Ag": 19.1, "Ga": 17.8, "Sn": 24.1}}, "ground_state": {"method": "r²SCAN", "program": "our DFT code", "energy_above_hull_meV_per_atom": 113, "magnetic_order": "none"}, "run_times": {"this_property": ["Our DFT code, r²SCAN single point with Bader charges (12 atoms, 384 k-points): 31 s on 16 vCPUs (Intel Xeon)."]}}